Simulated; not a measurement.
{"fragment": "PH2", "formula": "PH2", "face": "PtSi(011)", "about": "Part of a network of reactions for the thermal atomic layer deposition of PtSi on itself. The slab was cut from the crystal at rev-vdW-DF2's lattice (a = 5.657, b = 3.626, c = 5.967 Å), and is 8.2 Å thick, with its lowest 50% of atoms held and Si outermost. In rev-vdW-DF2 it had the lowest surface energy of 37 endings of 9 low-index faces that aren't polar, each in its smallest cell, at chemical potentials midway between those of the film's equilibria with its two neighbouring solids. In rev-vdW-DF2's tests of this slab with Cl, CO and an adatom, a finer k-mesh than the energies' moved an energy of adsorption by up to 0.02 eV (1.4%), and more held layers by 0.11 eV (9.7%), where the percentages are of those energies' mean size.", "method": "Plane-wave PAW DFT. rev-vdW-DF2 made the structures and vibrations, from starts that learned potentials proposed, and r²SCAN+rVV10, optB88-vdW and RPBE are single points on those structures. optB88-vdW is close kin to rev-vdW-DF2, so their agreement shows little, and RPBE has no dispersion, so it binds large fragments too weakly. A star marks what is adsorbed. Each fragment is alone in its cell on a clean face, where a film that grows is crowded and rough. Energies are electronic, with no zero-point energy unless they say so. The slab is Pt48Si48, with its lowest 48 atoms held, in a cell of 1.58 nm² by 25 Å, with a dipole correction. Its k-mesh is 2×2 shifted for structures and 2×2 shifted for energies, which are extrapolated from a Gaussian smearing of 0.2 eV. Each energy had a search for lower electronic states. rev-vdW-DF2's also tested for a magnet, and the other methods have spin only where it found one. Free molecules and solids were relaxed in rev-vdW-DF2 too, in cells and meshes of their own, and each method has one cutoff for them and the slab. Atoms count as bonded within 1.22 times the sum of their covalent radii plus 0.1 Å, and hollows of different stacking aren't told apart. Wavenumbers are with the slab held still, so by the reduced mass the stretch of a bond to one of its atoms is too low, by up to about half where that atom is much the lighter.", "search": "The learned potential PET-MAD relaxed 32 starts, which were made by docking it at random sites. It then tried 16 changes to the lowest. Another learned potential relaxed 96 more starts. DFT relaxed 3 of the proposed structures.", "known_errors": ["Against 9 binding energies of H, O and small molecules on Ru, Rh and Ir, derived from measurements, the mean absolute error was 0.33 eV (29% of the mean size) in rev-vdW-DF2, 0.49 (43%) in r²SCAN+rVV10, 0.33 (29%) in optB88-vdW and 0.29 (25%) in RPBE. In rev-vdW-DF2, all of them were too strong. RPBE's error is mostly that of NH₃ and two alkanes, which it binds too weakly or not at all. In rev-vdW-DF2, 7 differences between them of over 0.2 eV (0.61 on average) were 25% off, and 100% had the right sign. So rev-vdW-DF2 missed our pass mark (0.2 eV and 25%, with differences under 50% off and 85% right in sign). Trends between faces are barely tested. No measured case had a halogen, a precursor or a large ligand, or was on Mo or a compound.", "A random 75 early fragments were searched again, about three times as hard and from another seed. In rev-vdW-DF2 that found a state over 0.1 eV lower (3% of a mean formation energy) in 6 of them, by at most 0.8 eV. The larger ones among them had had about 50 to 65 starts on PET-MAD, where later ones have 112."], "formation_energy_eV": {"reaction": "PH3(g) → PH2* + 0.5 H2(g)", "rev-vdW-DF2": -1.02, "r²SCAN+rVV10": -1.18, "optB88-vdW": -1.03, "RPBE": -0.69, "range": "0.49 eV, 50% of their mean size (0.16 eV without RPBE)", "signs": "agree"}, "in_rev-vdW-DF2": {"bonded": "P to 1 Si", "bonds_to_the_slab_Å": {"P1–Si(s)": [2.27]}, "own_bonds_Å": {"P1–H2": 1.43, "P1–H3": 1.43}, "bader_charge_e": -0.37, "bader_charges_e": {"P1": 0.49, "H2": -0.42, "H3": -0.43}, "work_function_eV": {"clean": 5.07, "with_it": 5.0}, "largest_move_of_a_slab_atom_Å": 0.06, "wavenumbers_cm-1": "61 72 119 289 603 650 1042 2280 2294", "poses_and_their_eV_above_it_on_the_structures_mesh": [["P to 1 Si", 0.0], ["P to 1 Si", 0.02]], "structure_Å": "P1 0.00 0.00 2.16; H2 0.96 -1.04 1.94; H3 -1.06 -0.92 2.44; Si(s) -0.52 0.19 -0.05"}, "run_times": ["a search for a fragment's poses with the learned potential PET-MAD (99 atoms): 221 s on 16 vCPUs (Intel Xeon).", "relaxations with a learned potential, and not DFT (99 atoms): 12 s on one shared H100.", "rev-vdW-DF2 relaxation of a slab, 4 runs (96 to 99 atoms): 43 to 126 s each on 16 vCPUs (AMD EPYC).", "rev-vdW-DF2 single point on a slab, with a search for lower electronic states, 3 runs (96 to 99 atoms): 25 to 295 s each on 16 vCPUs (AMD EPYC).", "r²SCAN+rVV10 single point on a slab, with a search for lower electronic states, 2 runs (96 to 99 atoms): 137 to 217 s each on 16 vCPUs (AMD EPYC, Intel Xeon).", "optB88-vdW single point on a slab, with a search for lower electronic states, 2 runs (96 to 99 atoms): 42 to 51 s each on 16 vCPUs (AMD EPYC).", "RPBE single point on a slab, with a search for lower electronic states, 2 runs (96 to 99 atoms): 25 to 47 s each on 16 vCPUs (AMD EPYC, Intel Xeon).", "rev-vdW-DF2 force constants of an adsorbate by finite differences in the DFT code (99 atoms): 348 s on 16 vCPUs (AMD EPYC)."]}